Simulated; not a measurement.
{"formula": "TaIr3", "space_group": "Pm-3m", "property": "lattice thermal conductivity", "of": {"temperature_K": 300}, "method": {"name": "the phonons' Boltzmann equation with three-phonon, four-phonon and isotope scattering but none by electrons, and wave-like tunnelling between branches, on forces from r²SCAN", "program": "The DFT code, phono3py 4.13 and FourPhonon 1.3, with our own scripts for the force constants", "known_error": "In our test on six metals, against the lattice's part in published calculations that have the electrons' scattering, three came within 15% and three were about 2 to 4 times too high, and four carbides and nitrides that we checked for their high values were 4 to 9 times too high."}, "notes": ["The conductivity is a mean over directions, for the perfect lattice as it is at 0 K, whether or not that survives to this temperature.", "The force constants were fitted to the forces in 72 randomly displaced supercells, without the long-range forces of Born charges, which need a gap.", "In r²SCAN the crystal has no gap, or one of under 0.1 eV. Heat that electrons carry, which is most of a good metal's, is left out, and so is their scattering of phonons. In our test, InAs, InSb and black phosphorus, whose calculated gaps are under 0.1 eV, came within 13% of their measured conductivities. Cu, TiC and θ-TaN came within 15% of the lattice's part in published calculations that have that scattering, but W was 4 times as high. Al was about 2 to 3.5 times as high as published even without it.", "The strongest bonds set the cubic forces' share, which says little of a loosely held atom.", "The carriers' medians are weighted by the heat that each mode carries, and that of the free path needn't be the product of the other two. These medians follow whichever modes still carry the heat, so more scattering can raise them.", "Branches are counted from the lowest at each wavevector.", "The phonons' mesh has 3,375 wavevectors, and a listed mode's share of the heat is that of all its equivalent wavevectors together. The modes nearest Γ also stand for the longer waves that the mesh misses, so their shares, and those of the lowest frequencies, depend on the mesh. The four-phonon rates are sampled at random, so the lifetime and share of a mode that is scattered mostly that way can be far off.", "The grains' walls are taken to scatter every phonon.", "The heat capacity and the diffusivity too are the vibrations' alone.", "The supercells' electrons are smeared by 0.2 eV, which weakens any anomaly that comes from the Fermi surface.", "Wavevectors q are in the reciprocal axes of the conventional cell.", "The values leave out spin–orbit coupling."], "caution": "Some of these results are doubtful; see the notes after them.", "structure": {"cell": {"a": 3.898}, "sites": [["Ta", "1a", 0, 0, 0], ["Ir", "3c", 0, 0.5, 0.5]], "relaxed_in": "r²SCAN", "starting_structure": "a measured one from the Crystallography Open Database"}, "values": {"conductivity_W_per_m_K": 43, "isotopically_pure_conductivity_W_per_m_K": 44, "conductivity_in_100_nm_grains_W_per_m_K": 25, "lattice_thermal_diffusivity_mm2_per_s": 16, "isochoric_heat_capacity_MJ_per_m3_K": 2.68, "heat_carriers": {"median_free_path_nm": 61, "median_speed_km_per_s": 1.9, "median_lifetime_ps": 35, "percent_of_heat_capacity_that_carries_half_the_heat": 11}, "frequency_below_which_heat_is_carried_cm-1": {"50%": 119, "90%": 153}, "percent_of_heat_by_frequency_cm-1": {"0 to 40": 4, "40 to 60": 3, "60 to 80": 6, "80 to 100": 12, "100 to 120": 25, "120 to 140": 27, "140 to 160": 15, "160 to 180": 6}, "percent_of_heat_by_branch": {"1": 17, "2": 19, "3": 27, "4": 6, "5": 5, "6": 7, "7 to 12": 19}, "modes_that_carry_the_most_heat": [{"branch": 3, "at": "q = (1/5, 2/15, 1/15)", "equivalent_wavevectors": 48, "frequency_cm-1": 109, "speed_km_per_s": 4.3, "lifetime_ps": 42, "percent_of_heat": 2.1}, {"branch": 3, "at": "q = (1/15, 0, 0)", "equivalent_wavevectors": 6, "frequency_cm-1": 29, "speed_km_per_s": 5.0, "lifetime_ps": 130, "percent_of_heat": 1.8}, {"branch": 3, "at": "q = (1/5, 2/15, 2/15)", "equivalent_wavevectors": 24, "frequency_cm-1": 121, "speed_km_per_s": 4.1, "lifetime_ps": 58, "percent_of_heat": 1.4}, {"branch": 3, "at": "q = (4/15, 2/15, 1/15)", "equivalent_wavevectors": 48, "frequency_cm-1": 126, "speed_km_per_s": 3.5, "lifetime_ps": 38, "percent_of_heat": 1.3}, {"branch": 3, "at": "q = (4/15, 1/15, 0)", "equivalent_wavevectors": 24, "frequency_cm-1": 113, "speed_km_per_s": 4.0, "lifetime_ps": 53, "percent_of_heat": 1.2}, {"branch": 3, "at": "q = (2/15, 2/15, 1/15)", "equivalent_wavevectors": 24, "frequency_cm-1": 92, "speed_km_per_s": 4.8, "lifetime_ps": 35, "percent_of_heat": 1.2}, {"branch": 3, "at": "q = (1/5, 1/15, 1/15)", "equivalent_wavevectors": 24, "frequency_cm-1": 97, "speed_km_per_s": 4.5, "lifetime_ps": 38, "percent_of_heat": 1.1}, {"branch": 3, "at": "q = (1/5, 1/15, 0)", "equivalent_wavevectors": 24, "frequency_cm-1": 91, "speed_km_per_s": 4.5, "lifetime_ps": 38, "percent_of_heat": 1.1}], "heat_capacity_weighted_anharmonic_linewidth_percent_of_frequency": 0.18, "cubic_forces_at_classical_thermal_displacements_percent_of_harmonic": 12, "four_phonon_percent_of_heat_carrying_phonons_scattering": 28, "tunnelling_percent_of_conductivity": 0}, "ground_state": {"method": "r²SCAN", "program": "dft", "energy_above_hull_meV_per_atom": 0, "magnetic_order": "none"}, "notes_on_the_results": {"notes": ["Its phonons live so long that scattering by electrons, which is left out, may well dominate. So the conductivity may be several times too high, and fall too fast with temperature.", "The conductivity would be 73% higher without four-phonon scattering, and 8% lower in the relaxation-time approximation. The rise without four-phonon scattering is more than those collisions' share suggests, partly since it rests on modes with little other scattering, which are sampled coarsely.", "A separate calculation of its harmonic spectrum, by frozen waves, found no imaginary mode at its own wavevectors."]}, "run_times": {"this_property": ["Drawing of randomly displaced supercells: 1 s on 4 vCPUs (AMD EPYC).", "r²SCAN single point, 70 runs: from 9 s (20 atoms, 60 k-points) to 64 s (28 atoms, 45 k-points) on 16 vCPUs, summing to 32 min.", "r²SCAN single point, 6 runs (16 atoms): from 34 s (4×4×4 k-mesh) to 36 s (75 k-points) on 4 vCPUs (AMD EPYC), summing to 3.5 min.", "phono3py and FourPhonon, phonon Boltzmann transport with three-phonon scattering and randomly sampled four-phonon processes, after a fit of force constants to given forces (4 atoms, 3,375 three-phonon q-points): 77 s on 16 vCPUs (Intel Xeon).", "Together these used 9.1 vCPU-hours."]}}